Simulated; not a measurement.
{"property": "formation energy and charge levels of a defect in a 2D semiconductor or insulator", "host": "monolayer WS₂ (2H) under 4% biaxial tension", "formula": "WS2", "defect": "Y on a site of W", "symbol": "Y_W", "series": ["Atoms on a site of W, in monolayer WS₂ under 4% biaxial tension, with what is put in changing", "Y_W in monolayer WS₂, with the biaxial strain changing"], "method": "Plane-wave PAW DFT in our DFT code, on a free-standing monolayer that repeats only in its plane, with no symmetry and no vibrations. r²SCAN+rVV10 made 60 rough relaxations in a cell of 48 sites at one k-point, from different sites, remade bonds, random moves and net spins, and from the lowest neutral shapes among 120 relaxations in a learned potential. The search had no starts from the learned potential PET-MAD. In 3,051 other cases its starts gave a neutral form over 0.1 eV (4% of a typical gap) below the other first starts' in 1.0%, and such a form of another defect in 2.4%. That test covered only neutral states. r²SCAN+rVV10 relaxed the lowest few at each charge in the main cell of 108 sites at Γ, and HSE06, which has no dispersion here, relaxed the lowest few of those, and each charge's shape at the next. r²SCAN+rVV10 also tried HSE06's lowest. rev-vdW-DF2 relaxed only r²SCAN+rVV10's lowest, or failing that HSE06's. Each of these three functionals has its own lattice, which is strained and held. Forces were brought under 0.025 eV/Å. The charges from −2 to +2 were tried. The screened hybrid is a single point on HSE06's structure. It is r²SCAN with a share of exact exchange that follows the sheet's calculated screening, from 6% at short range to 100% at long range. Spin–orbit coupling is only in the values that name it, which are single points with any moment along the normal. Each listed charge's lowest state in the main cell was tested by our DFT code's search for lower electronic states. A charged cell is corrected to a lone defect by our own form of the dielectric-slab correction (after Komsa and others, Phys. Rev. X 4, 031044), with r²SCAN+rVV10's static polarisabilities and the far atoms' potentials.", "lab_check_and_known_error": "This kind missed its lab check for levels, sites and ionisation energies, and passed it for the type of doping. The levels were measured by tunnelling in Mo and W dichalcogenides on substrates, while these sheets are free, and are themselves uncertain by 0.1 to 0.35 eV. With spin–orbit shifts added, HSE06's one-electron levels missed 21 measured depths by 0.30 eV on average (14% of the gap, against a mark of 10%), mostly by being shallower, and ordered 87% of clearly different pairs rightly. Its charge transition levels missed 12 by 0.29 eV (15%), the screened hybrid's by 0.27 (14%), and both ordered only 55% rightly. HSE06 had the measured type of doping in 24 of 26 cases, and the site, shape or spin in 10 of 14, some of them measured on thicker crystals, and two hosts' ionisation energies missed by 3% on average. Before doubtful measurements were set aside those were 25 of 29, 10 of 15 and, for three hosts, 6%. No formation energy was checked against a measurement. In r²SCAN+rVV10, and mostly in Mo and W dichalcogenides, a cell about twice as large moved formation energies and levels by 0.02 eV on average (under 1% of the mean energy or gap), though a shallow carrier's can move by 0.2. In that functional VASP repeated 49 formation energies to 0.02 eV on average (0.7% of their mean size), and 99 levels to under 0.01 eV (0.3% of the gap). In 59 cases from across this kind, a search with three times the starts found an HSE06 state that was over 0.1 eV lower (4% of a typical gap) at 10 of 195 charges, by up to 0.85 eV, though at none in a Mo or W dichalcogenide.", "definitions": "A defect counts as named while its guests stay near their sites and no other atom leaves its own by most of a bond. Other defects of the same atoms, such as swaps, weren't searched in full. Charge transition levels are thermodynamic, between the lowest shapes and spins found at each charge, and include the weakly screened energy of charging a sheet in vacuum. Of the band gaps, only the screened hybrid's and G₀W₀'s have that energy too, so a level just beyond another method's edge (a negative depth) can be inside a free sheet's gap. The screened hybrid's depths can be a few tenths of an eV too large, as its gap is mostly wider than G₀W₀'s and lacks spin–orbit coupling. A substrate or a dielectric would narrow the gap, and make donors and acceptors shallower. A carrier spreads over the cell if its mean weight on the outer half of the atoms is over 60% of that on all. A charge that is only such a carrier isn't counted, and a method that doesn't hold a charge has no value for its levels. A defect that is positive at mid-gap acts as a donor, and one that is negative as an acceptor, while a neutral one may still be a deep trap. There two charges are given where a level lies within 0.1 eV, and a neutral defect's spread carrier counts as given up. The screening length is 2π times the in-plane polarisability. One-electron levels are Kohn–Sham eigenvalues above that method's valence band, aligned by the far atoms with no charge correction. They're among the ten bands on either side of the last filled one, less those that spread over the cell. Without spin or spin–orbit coupling each holds two electrons. HSE06's solid reservoirs have r²SCAN+rVV10's cells, which are scaled to its own minimum unless they hold layers, chains or molecules. In a limit that is rich in one of the host's elements, the monolayer sets the other's, and no further compound is considered. A method in which the monolayer is unstable against its elements has no such limits. Heights count from the bent sheet, and nearest atoms are in Å from the defect's middle, with z along the normal. Moments are Hirshfeld's. A small v is a vacancy.", "notes": ["At the charge +2, r²SCAN+rVV10 didn't hold a further hole at the defect.", "At the charge +1, r²SCAN+rVV10 didn't hold a further hole at the defect.", "In HSE06 the level to the charge -2 lies well inside the conduction band, and isn't listed."], "host_values": {"lattice_constants_Å": {"HSE06": [3.285], "r²SCAN+rVV10": [3.297], "rev-vdW-DF2": [3.3]}, "bonds_in_HSE06_Å": {"W–S": [2.43]}, "band_gap_eV": {"HSE06": 1.38, "screened hybrid": 1.91, "r²SCAN+rVV10": 1.02, "rev-vdW-DF2": 1.01, "r²SCAN+rVV10 with spin–orbit coupling": 0.99}, "valence_band_from_the_vacuum_eV": {"HSE06": -5.89, "screened hybrid": -6.17, "r²SCAN+rVV10": -5.69, "rev-vdW-DF2": -5.74, "r²SCAN+rVV10 with spin–orbit coupling": -5.67}, "static_screening_length_in_r²SCAN+rVV10_Å": 41.2, "formation_energy_eV_per_formula_unit": {"HSE06": -2.58, "r²SCAN+rVV10": -2.39, "rev-vdW-DF2": -2.34}}, "formation_energy_when_neutral_eV": {"caution": "Some of these results are doubtful; see the notes after them.", "from hcp Y and bcc W": {"HSE06": -0.93, "r²SCAN+rVV10": -1.31, "rev-vdW-DF2": -1.0}, "on the two limits": "They are lower bounds, since a guest's own compounds with the host's elements may form first, which can raise them by several eV.", "W-rich, with Y from hcp Y": {"HSE06": -0.93, "r²SCAN+rVV10": -1.31, "rev-vdW-DF2": -1.0}, "S-rich, with Y from hcp Y": {"HSE06": -3.52, "r²SCAN+rVV10": -3.71, "rev-vdW-DF2": -3.34}, "notes_on_the_results": {"caution": ["In rev-vdW-DF2 a carrier spreads over the cell, unlike in HSE06."]}}, "charge_with_the_Fermi_level_at_mid_gap": {"HSE06": "-1", "screened hybrid": "-1", "r²SCAN+rVV10": "-1", "rev-vdW-DF2": "-1"}, "charges_stable_within_the_gap": {"HSE06": [0, -1], "screened hybrid": [0, -1]}, "charge_transition_levels": [{"transition": "(0/-1)", "caution": "Some of these results are doubtful; see the notes after them.", "from_the_vacuum_eV": {"HSE06": -5.37, "screened hybrid": -5.39, "r²SCAN+rVV10": -5.39, "rev-vdW-DF2": -5.46, "r²SCAN+rVV10 with spin–orbit coupling": -5.31}, "above_the_valence_band_eV": {"HSE06": 0.52, "screened hybrid": 0.78, "r²SCAN+rVV10": 0.3, "rev-vdW-DF2": 0.28, "r²SCAN+rVV10 with spin–orbit coupling": 0.37}, "below_the_conduction_band_eV": {"HSE06": 0.86, "screened hybrid": 1.13, "r²SCAN+rVV10": 0.72, "rev-vdW-DF2": 0.72, "r²SCAN+rVV10 with spin–orbit coupling": 0.62}, "notes_on_the_results": {"caution": ["In rev-vdW-DF2 a carrier spreads over the cell, unlike in HSE06."]}}], "agreement_of_the_methods": "HSE06, r²SCAN+rVV10 and rev-vdW-DF2 agree on the sign of the formation energy from the elements, and span 0.38 eV, or 29% of the largest. HSE06, screened hybrid, r²SCAN+rVV10 and rev-vdW-DF2 agree on its charge at mid-gap. From the vacuum, the 4 functionals' (0/-1) levels span 0.09 eV, or 7% of HSE06's gap.", "states": [{"charge": 0, "method": "HSE06", "net_spin_μB": 1, "structure": "One Y lies on a site of W, with 6 S at 2.67 Å and 6 W at 3.43 (×4) and 3.44 (×2) Å.", "largest_moments_μB": ["W 0.28", "W 0.28", "W 0.26", "W 0.26", "W -0.18", "W -0.18", "Y 0.08"], "Bader_charges_e": ["Y +1.86"], "one_electron_levels_in_the_gap_eV": {"HSE06": ["0.71: up, empty, 54% on W, 39% on S, 7% on Y", "0.38: down, empty, 63% on W, 30% on S, 7% on Y", "0.95: down, empty, 56% on W, 37% on S, 7% on Y"], "r²SCAN+rVV10 with spin–orbit coupling": ["0.05: empty", "0.41: empty", "0.53: empty"]}, "nearest_atoms": ["Y 0.00 0.00 0.01", "S -1.89 -1.10 -1.54", "S 1.89 -1.10 -1.54", "S -1.89 -1.10 1.55", "S 1.89 -1.10 1.55", "S 0.00 2.19 1.55", "S 0.00 2.19 -1.54", "W 1.75 -2.95 0.00", "W -1.75 -2.95 0.00", "W 3.42 -0.09 0.00", "W -3.43 -0.09 0.00", "W -1.66 3.02 0.00", "W 1.66 3.02 0.00"], "next_states_found": [{"higher_by_eV": {"HSE06": 0.28}, "net_spin_μB": 3, "structure": "One Y lies on a site of W, with 6 S at 2.68 Å and 6 W at 3.44 Å."}]}, {"charge": -1, "method": "HSE06", "net_spin_μB": 0, "structure": "One Y lies on a site of W, with 6 S at 2.67 Å and 6 W at 3.42 Å.", "Bader_charges_e": ["Y +1.83"], "one_electron_levels_in_the_gap_eV": {"HSE06": ["0.89: empty, 54% on W, 39% on S, 6% on Y"], "r²SCAN+rVV10 with spin–orbit coupling": ["0.04 (×2): filled", "0.56 (×2): empty"]}, "charge_correction_eV": 0.72, "nearest_atoms": ["Y 0.00 0.00 -0.01", "S 0.00 2.18 1.53", "S -1.89 -1.09 1.53", "S 1.89 -1.09 1.53", "S 1.89 -1.09 -1.54", "S 0.00 2.19 -1.54", "S -1.89 -1.09 -1.54", "W 1.65 2.99 0.00", "W -3.42 -0.06 0.00", "W -1.76 -2.93 0.00", "W -1.66 2.99 0.00", "W 1.76 -2.93 0.00", "W 3.42 -0.06 0.00"], "next_states_found": [{"higher_by_eV": {"HSE06": 0.38}, "net_spin_μB": 2, "structure": "One Y lies on a site of W, with 6 S at 2.67 Å and 6 W at 3.40 (×2), 3.42 (×2) and 3.44 (×2) Å."}]}], "run_times": ["r²SCAN+rVV10 single point in our DFT code (48 atoms): 14 s on 4 vCPUs (AMD EPYC).", "r²SCAN+rVV10 rough relaxations of the search, up to eight in turn, in our DFT code, 14 runs (48 atoms): 75 to 1,447 s each on 4 vCPUs (AMD EPYC 9755, AMD EPYC 9845).", "relaxations with a learned potential, and not DFT (48 atoms): 3 s on one shared H100.", "r²SCAN+rVV10 single point in our DFT code, 5 runs (108 atoms): 31 to 135 s each on 16 vCPUs (AMD EPYC, AMD EPYC 9755, Intel Xeon).", "r²SCAN+rVV10 relaxation in our DFT code, 7 runs (108 atoms): 65 to 370 s each on 16 vCPUs (AMD EPYC 9755, Intel Xeon 6975P-C).", "HSE06 single point in our DFT code (108 atoms): 100 s on 16 vCPUs (AMD EPYC).", "HSE06 relaxation in our DFT code, 6 runs (108 atoms): 15 to 26 s each on one H100.", "HSE06 search for a lower electronic state in our DFT code, 3 runs (108 atoms): 32 to 51 s each on one H100.", "r²SCAN+rVV10 search for a lower electronic state in our DFT code, 3 runs (108 atoms): 331 to 494 s each on 16 vCPUs (AMD EPYC 9755).", "screened hybrid single point in our DFT code (108 atoms): 735 s on 16 vCPUs (AMD EPYC).", "screened hybrid single point with a search for a lower electronic state in our DFT code, 3 runs (108 atoms): 32 to 92 s each on one H100.", "rev-vdW-DF2 single point in our DFT code (108 atoms): 43 s on 16 vCPUs (Intel Xeon).", "rev-vdW-DF2 relaxation with a search for a lower electronic state in our DFT code, 3 runs (108 atoms): 85 to 253 s each on 16 vCPUs (AMD EPYC 9755, Intel Xeon 6975P-C).", "r²SCAN+rVV10 spin–orbit single point in our DFT code (108 atoms): 14 s on one H100.", "r²SCAN+rVV10 spin–orbit single point with a search for a lower electronic state in our DFT code, 3 runs (108 atoms): 15 to 39 s each on one H100."]}